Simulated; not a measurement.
{"material": "amorphous Hf₅₇Si₂₆Al₁₇ oxide", "family": "amorphous high-κ oxides", "design": {"base": "Hf", "second": "Si", "second_percent": 26, "third": "Al", "third_percent": 17, "fourth": null, "fourth_percent": 0, "nitrogen": 0}, "nominal_atomic_percent": {"Al": 5.83, "Hf": 19.55, "O": 65.69, "Si": 8.92}, "method": "One cell of this glass, which learned potentials quenched from the melt and DFT then relaxed. One cell's values scatter about the glass's. Springs kept the hot anions from pairing. So fast a quench leaves more disorder than a real glass has, and the composition may really crystallise or unmix. VASP then calculated the cells in r²SCAN+rVV10 at one k-point, without spin. A cell counts as relaxed if no force is over 0.15 eV/Å. A learned potential proposes how the ions follow a strain or a field, and directions in which it slides are pinned. That can leave one cell's modulus a fifth too high. The moduli are Voigt's averages, an upper bound. Neighbours are counted within 1.32 times the cation's usual distance to its three nearest anions, and their means are over the cations. The mean bond length averages each kind of bond's median. The formation energy is from the elements' crystals and molecules, whose runs had their own cutoff and k-meshes, with no correction. The electrons' responses are plain r²SCAN's. The spectrum is of independent electrons on a finer mesh, with the empty bands raised by HSE06's shift. Tauc's line is fitted where α is 30,000 to 200,000 per cm, and no gap is given where it ends well below the cells' lowest transitions. The index is at 633 nm, from ε∞ in a finite field, with that spectrum's dispersion.", "check_against_measurements": {"summary": "Against measurements on dense films and bulk glasses of oxides and oxynitrides, this method's mean error, and its root-mean-square error in a change, were: density 1% low and 5% (45 cases); Young's modulus 18% low and 21% (29 cases); index 1% high and 3% (34 cases); dielectric constant κ 3% low and 37% (76 cases); Tauc gap 13% low and 23% (31 cases, and 1 with no value). Over amorphous materials of all sorts, they were 1% high and 2% for 50 bond lengths, and 1% high and 13% for 53 coordination numbers. No formation energy or thermal conductivity was compared.", "properties": {"density": {"bar": "met", "least_change_taken_as_resolved": "12%"}, "Young's modulus": {"bar": "missed, with an error in a change of 21% (23% among films), against a bar of 11% and 64% for predicting no change", "least_change_taken_as_resolved": "26%"}, "refractive index": {"bar": "missed, with an error in a change of 4.1% among films, against a bar of 3.5% and 19% for predicting no change", "least_change_taken_as_resolved": "7%"}, "dielectric constant κ": {"bar": "missed, with an error in a change of 37% (45% among films), against a bar of 15% and 90% for predicting no change", "least_change_taken_as_resolved": "57%"}, "Tauc gap": {"bar": "missed, with an error in a change of 23%, against a bar of 9% and 39% for predicting no change", "least_change_taken_as_resolved": "26%"}, "mean bond length": {"bar": "missed, with an error in a change of 2.7% among films, against a bar of 2% and 22% for predicting no change", "least_change_taken_as_resolved": "4%"}, "mean coordination number": {"bar": "missed, with an error in a change of 13% (15% among films), against a bar of 10% and 69% for predicting no change", "least_change_taken_as_resolved": "17%"}}}, "atoms_in_the_cell": {"Al": 6, "Hf": 20, "O": 67, "Si": 9}, "density_g_per_cm3": 6.907, "youngs_modulus_gpa": 137.135, "mean_coordination": 5.514, "mean_bond_length_angstrom": 1.979, "formation_energy_ev_per_atom": -3.423, "static_dielectric_constant": 12.845, "refractive_index": 1.911, "tauc_gap_ev": 5.711, "bulk_modulus_gpa": 116.648, "shear_modulus_gpa": 52.58, "electronic_dielectric_constant": 3.565, "hse06_gap_between_levels_at_gamma_ev": 5.411, "failures": [], "structure_from_the_learned_potential": {"cubic_cell_side_angstrom": 10.7, "positions_angstrom": {"Al": [[10.645, 7.507, 9.199], [10.456, 1.334, 4.516], [1.801, 9.946, 10.263], [2.688, 8.615, 7.574], [0.295, 1.869, 1.9], [8.521, 10.305, 3.259]], "Hf": [[4.53, 7.981, 2.509], [1.981, 10.304, 3.152], [7.648, 7.726, 4.769], [3.55, 3.606, 7.075], [1.228, 0.549, 6.977], [7.734, 5.006, 8.843], [5.044, 6.558, 7.108], [7.862, 8.193, 8.091], [5.115, 0.447, 7.563], [2.412, 6.186, 4.962], [0.289, 3.788, 7.055], [10.401, 8.436, 2.052], [3.204, 6.572, 9.826], [7.895, 3.952, 5.811], [5.524, 5.419, 3.743], [2.588, 3.321, 2.732], [10.235, 4.487, 3.527], [5.622, 4.008, 0.706], [6.094, 7.33, 0.11], [7.261, 10.409, 0.441]], "O": [[9.485, 2.788, 1.642], [6.881, 9.69, 3.977], [7.762, 6.098, 0.289], [4.034, 9.785, 3.446], [6.831, 3.639, 9.904], [4.839, 5.609, 10.489], [9.181, 8.593, 3.708], [4.526, 2.348, 0.603], [8.788, 0.578, 10.066], [2.084, 1.353, 2.177], [9.714, 9.034, 8.94], [6.442, 6.726, 8.792], [9.662, 6.08, 2.299], [3.437, 2.787, 4.493], [0.602, 7.002, 5.102], [0.742, 0.255, 9.171], [0.961, 9.802, 1.087], [9.888, 4.679, 5.416], [5.976, 9.042, 1.361], [7.638, 1.008, 2.261], [5.878, 6.404, 1.961], [3.589, 6.487, 3.386], [5.454, 1.158, 3.876], [5.698, 7.476, 4.195], [9.004, 6.676, 8.771], [3.123, 10.382, 7.585], [2.064, 2.31, 7.225], [9.184, 8.017, 6.365], [3.873, 7.758, 0.612], [4.187, 2.059, 8.67], [8.727, 9.524, 1.523], [9.68, 0.434, 7.505], [9.855, 4.742, 10.603], [4.368, 5.232, 5.605], [5.695, 0.417, 9.722], [9.008, 4.041, 7.632], [6.091, 3.574, 4.609], [3.26, 7.528, 6.238], [4.118, 7.87, 8.487], [1.739, 8.332, 9.391], [7.202, 8.851, 9.879], [1.311, 0.316, 4.917], [10.324, 0.426, 2.916], [4.916, 2.112, 6.364], [10.251, 7.325, 0.281], [1.183, 3.27, 0.96], [6.624, 7.785, 6.531], [3.784, 5.224, 8.22], [6.614, 4.912, 7.095], [5.045, 10.151, 5.847], [7.612, 2.046, 6.474], [3.211, 0.193, 10.469], [10.6, 2.105, 6.094], [8.671, 2.952, 3.972], [7.262, 10.335, 7.324], [0.55, 2.695, 3.552], [1.639, 5.555, 10.459], [0.743, 3.561, 8.988], [1.511, 4.932, 3.399], [1.42, 8.441, 3.105], [0.553, 6.749, 7.693], [8.943, 0.315, 5.026], [1.019, 9.071, 6.813], [7.546, 5.716, 4.5], [4.344, 4.195, 2.44], [1.939, 4.643, 6.246], [7.033, 3.698, 2.089]], "Si": [[0.106, 7.714, 6.439], [9.307, 6.027, 0.707], [8.32, 0.623, 6.539], [8.105, 2.565, 2.458], [0.715, 4.228, 10.42], [5.405, 10.3, 4.315], [4.321, 1.286, 10.119], [4.994, 2.41, 4.75], [9.834, 10.638, 9.072]]}}, "structure_relaxed_by_dft": {"cubic_cell_side_angstrom": 10.672, "positions_angstrom": {"Al": [[10.617, 7.485, 9.171], [10.427, 1.334, 4.509], [1.803, 9.926, 10.243], [2.701, 8.615, 7.535], [0.307, 1.859, 1.896], [8.519, 10.271, 3.248]], "Hf": [[4.471, 7.939, 2.488], [1.975, 10.271, 3.146], [7.633, 7.708, 4.75], [3.541, 3.59, 7.041], [1.215, 0.552, 6.963], [7.709, 4.981, 8.835], [5.032, 6.541, 7.078], [7.834, 8.165, 8.072], [5.116, 0.458, 7.545], [2.404, 6.165, 4.937], [0.287, 3.789, 7.033], [10.389, 8.385, 2.058], [3.169, 6.557, 9.76], [7.874, 3.931, 5.813], [5.532, 5.396, 3.729], [2.583, 3.309, 2.729], [10.199, 4.475, 3.516], [5.604, 4.051, 0.725], [6.045, 7.325, 0.095], [7.233, 10.375, 0.457]], "O": [[9.472, 2.799, 1.667], [6.88, 9.673, 3.968], [7.721, 6.09, 0.28], [4.024, 9.747, 3.432], [6.819, 3.616, 9.915], [4.798, 5.594, 10.421], [9.19, 8.567, 3.71], [4.496, 2.385, 0.607], [8.758, 0.583, 10.054], [2.098, 1.349, 2.18], [9.683, 9.007, 8.92], [6.423, 6.709, 8.761], [9.626, 6.073, 2.288], [3.415, 2.804, 4.525], [0.592, 6.994, 5.068], [0.74, 0.258, 9.164], [0.967, 9.775, 1.1], [9.866, 4.668, 5.41], [5.962, 8.999, 1.385], [7.625, 1.004, 2.262], [5.824, 6.334, 1.915], [3.597, 6.42, 3.367], [5.417, 1.159, 3.84], [5.705, 7.462, 4.136], [8.987, 6.642, 8.747], [3.121, 10.377, 7.557], [2.05, 2.314, 7.207], [9.16, 8.01, 6.353], [3.86, 7.747, 0.579], [4.19, 2.08, 8.645], [8.714, 9.478, 1.518], [9.658, 0.428, 7.49], [9.806, 4.717, 10.579], [4.364, 5.231, 5.574], [5.687, 0.437, 9.715], [8.975, 4.008, 7.622], [6.086, 3.557, 4.61], [3.253, 7.523, 6.203], [4.119, 7.87, 8.454], [1.73, 8.319, 9.355], [7.174, 8.834, 9.855], [1.306, 0.308, 4.907], [10.307, 0.415, 2.909], [4.907, 2.098, 6.347], [10.221, 7.309, 0.273], [1.182, 3.268, 0.965], [6.602, 7.757, 6.498], [3.742, 5.228, 8.176], [6.579, 4.887, 7.088], [5.045, 10.137, 5.829], [7.566, 2.019, 6.465], [3.208, 0.206, 10.438], [10.562, 2.101, 6.083], [8.657, 2.919, 3.99], [7.258, 10.277, 7.319], [0.555, 2.684, 3.55], [1.6, 5.561, 10.425], [0.742, 3.544, 8.967], [1.495, 4.921, 3.386], [1.494, 8.374, 3.068], [0.555, 6.723, 7.665], [8.929, 0.301, 5.013], [1.021, 9.052, 6.799], [7.546, 5.695, 4.498], [4.353, 4.147, 2.471], [1.932, 4.639, 6.219], [7.023, 3.715, 2.113]], "Si": [[0.109, 7.701, 6.414], [9.265, 6.018, 0.693], [8.298, 0.606, 6.522], [8.081, 2.564, 2.47], [0.7, 4.218, 10.395], [5.391, 10.27, 4.288], [4.309, 1.313, 10.1], [4.979, 2.404, 4.736], [9.805, 10.613, 9.061]]}}, "run_times": ["melt and quench on the learned potential PET-MAD-S 1.6 (with VASP's single points, to correct its pressure), 6 runs (99 to 102 atoms): 5,578 to 7,244 s each on 4 vCPUs (AMD EPYC).", "r²SCAN+rVV10 relaxation in VASP, 6 runs (99 to 102 atoms): 221 to 724 s each on 16 vCPUs (AMD EPYC, Intel Xeon).", "r²SCAN response to a field in VASP, 4 runs (99 to 102 atoms): 1,252 to 2,343 s each on 16 vCPUs (AMD EPYC).", "r²SCAN+rVV10 force constants in VASP, 4 runs (99 to 102 atoms): 598 to 960 s each on 16 vCPUs (AMD EPYC).", "r²SCAN+rVV10 elastic constants in VASP, 6 runs (99 to 102 atoms): 812 to 1,146 s each on 16 vCPUs (AMD EPYC, Intel Xeon).", "HSE06 levels in VASP, 4 runs (99 to 102 atoms): 157 to 244 s each on 16 vCPUs (AMD EPYC, Intel Xeon).", "r²SCAN optical spectrum in VASP, 4 runs (99 to 102 atoms): 446 to 783 s each on 16 vCPUs (AMD EPYC, Intel Xeon)."]}